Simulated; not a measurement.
{"formula": "Ba2GaNbO6", "space_group": "Fm-3m", "property": "point defect", "of": {"defect": "Si on Ga's site"}, "method": {"name": "r²SCAN supercell at one k-point, searched from several starting structures in PBEsol, corrected for its size, and set against HSE06's band edges", "program": "VASP 6.6.1, with our DFT code for the band edges and the permittivity, and pydefect 0.10.1 for the correction"}, "notes": ["Charges from +1 to −1 were calculated, in a supercell of 60 atoms whose images lie 9.9 Å apart. There, at one mean-value k-point, away from Γ, VASP relaxed nine defect structures with PBEsol, and then, with r²SCAN, the best at each charge that the defect held. A relaxation stops, often at its first step in the second functional, once it is predicted to gain under 4 meV more in the first or 8 meV in the second, and that gain is counted. One that runs out of steps may have up to 50 meV left. The size correction (after Kumagai and Oba) uses a static permittivity of 33.", "Only the nearest neighbours are listed, so longer bonds may be left out. In such a compound of Nb, HSE06's gap may be too wide as well as too narrow, and the levels' depths err with it. The edges' error also passes into the formation energies of charged states, and of those with a shallow or localised carrier.", "The remaining notes are on the crystal's structure and ground state.", "In a wide-gap oxide of Ti, V, Nb, Ta, Mo or W, the gap in r²SCAN is typically 0 to 15% below the measured edge of absorption, by our tests."], "caution": "Some of these results are doubtful; see the notes after them.", "values": {"host_band_gap_eV": 4.81, "stable_charges": [1, 0], "further_charges_may_be_stable": true, "transition_levels": [{"charges": "+1/0", "above_valence_band_eV": 4.06, "below_conduction_band_eV": 0.75, "kind": "electron localised at the defect"}], "formation_energy_with_fermi_level_at_valence_band_top_eV": {"+1": -1.23, "0": 2.82}, "formation_energy_with_fermi_level_in_mid_gap_eV": 1.17, "growth_for_these_energies": {"favours_the_defect": "most", "chemical_potentials_from_elements_at_0_K_eV": {"Si": -2.98, "Ga": 0.0}, "in_equilibrium_with": ["elemental Ga", "solid Ba₅Nb₄O₁₅ from the Materials Project", "solid BaGa₂O₄ (structure by analogy)", "solid Ba₂SiO₄ from the Materials Project"]}, "unpaired_electrons": {"+1": 0, "0": 1}, "capture_of_a_carrier": {"charge_before": 0, "captures": "hole", "zero_phonon_line_eV": 4.06, "relaxation_energy_eV": 0.84, "mean_phonon_energy_meV": 78, "huang_rhys_factor": 10.8, "classical_barrier_to_nonradiative_capture_eV": 3.08, "emission_peak_if_radiative_eV": 3.22, "emission_width_at_300_K_eV": 0.63}}, "structure": {"cell": {"a": 8.064}, "sites": [["Ba", "8c", 0.25, 0.25, 0.25], ["Ga", "4a", 0, 0, 0], ["Nb", "4b", 0.5, 0.5, 0.5], ["O", "24e", 0.2516, 0, 0]], "relaxed_in": "r²SCAN", "starting_structure": "a calculated one from the Alexandria database"}, "ground_state": {"method": "r²SCAN", "program": "our DFT code", "energy_above_hull_meV_per_atom": 0, "magnetic_order": "none"}, "notes_on_the_results": {"notes": ["Aligned by the mean electrostatic potential, HSE06's valence-band top lies 0.77 eV below r²SCAN's, and its conduction-band bottom 0.34 eV above r²SCAN's, whose gap is 3.70 eV with the supercell's settings. Unless it is said below, a deep level stays put while those edges move, so its depth changes by that edge's shift.", "At the level (+1/0) the electron is localised on a single Nb (one with 6 O neighbours). Its energy is taken from the orbital that it fills, in the distorted cell with that orbital empty, since r²SCAN would spread it out, and moves with the conduction-band bottom from r²SCAN to HSE06. It isn't known whether the defect can turn negative, since no starting structure put a second electron into the first one's distortion.", "At a charge of +1, it has 6 O at 1.87 Å, where Ga had 6 O at 2.03 Å. At a charge of 0 the defect has the localised electron. 76% of its orbital is on one Nb. The Nb's 6 bonds to O, of 2.00 to 2.15 Å, lengthen by between 0.00 and 0.11 Å.", "At a charge of 0 the defect can capture a hole from the valence-band top, which frees 4.06 eV. The atoms then move, by 1.4 amu^½ Å in mass-weighted distance, and give 0.84 eV to phonons, so the emission peaks at 3.22 eV. Of that relaxation, 0.31 eV is the correction for the cell's size, mostly for the ions' polarisation beyond it. The motion and its forces are only those within the cell. By the forces that set off that motion, the phonons' mean energy is 78 meV, and so the Huang–Rhys factor is 11. That makes the band 0.60 eV wide at half its height in the cold, and 0.63 eV at 300 K. The two states' parabolas cross 3.1 eV up, which is the classical barrier to capture without light. Any error in HSE06's gap passes into these energies. Stiff modes rule the phonons' mean energy, so the Huang–Rhys factor is a lower bound. The hole is taken from its band's edge, though by this method it first traps itself in this crystal, by 0.32 eV, which would lower the zero-phonon line by as much. In our tests in GaN, this method's emission peaks were 0.15 to 0.9 eV too low.", "At a charge of −1 the extra electrons spread widely from each of the search's usual starting structures that settled in PBEsol, whose conduction band lies too low. A DX centre isn't ruled out.", "By this method an electron also traps itself in the perfect crystal, by 0.55 eV, so no more than the rest of its depth binds it to the defect.", "O₂ is taken as no richer than at 1000 K and 1 bar, and all else is at 0 K. With the Fermi level less than 1.23 eV above the valence-band top its energy is below zero, so it would form until it had pushed the Fermi level back."], "on_the_method": {"known_error": "Twenty donors' levels were 0.15 eV from measured ones on average, but the seven deeper than 0.1 eV were 0.4 off and the worst 1.4; formation energies were 0.5 eV off for Schottky and Frenkel pairs, nearly all in halides, and a like calculation of neutral oxygen vacancies was 0.8 eV off."}}, "run_times": {"this_property": ["Our DFT code, r²SCAN single point (10 atoms, 4×4×4 k-mesh): 5 s on 4 vCPUs (Intel Xeon).", "Our DFT code, HSE06 single point with band energies (10 atoms, 4×4×4 k-mesh, bands at 1 k-point): 11 s on 16 vCPUs (AMD EPYC).", "Our DFT code, r²SCAN single point with band energies (10 atoms, 5×5×5 k-mesh, bands at 4 k-points): 5 s on 4 vCPUs (Intel Xeon).", "Our DFT code, r²SCAN DFPT Γ-point phonons, permittivity and Born charges with their ground state (10 atoms, 4×4×4 k-mesh, further k-points of its own for the field's response): 54 s on 4 vCPUs (Intel Xeon).", "pydefect, finite-size charge corrections, 12 runs: 2 to 3 s each on 4 vCPUs (AMD EPYC), summing to 32 s.", "Its runs, timed or not, include those on the perfect crystal, and any on an element, but not those behind its hull of competing phases."]}}